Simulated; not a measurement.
{"formula": "Sr5Pt2In", "space_group": "I4/mcm", "property": "optical response and colour of a metal", "method": {"name": "r²SCAN", "program": "dft", "known_error": "In our tests on 21 metals, its reflectance near 633 nm missed the measured one by 4 percentage points in the median, but by 19 to 28 in copper, TiN and AuAl₂, and in an earlier test by 38 in VN."}, "notes": ["The spectrum is that of independent particles, without local fields or spin–orbit coupling. The free electrons' damping isn't calculated, but taken as 0.1 eV. The transitions between bands are smeared by 0.1 eV, and their lifetimes, which would smooth peaks and dips, are left out.", "A reflectance is a flat surface's at normal incidence, and the colour is that of its mirror reflection in daylight. They and ε are means over polarisations. The film is free-standing and has that mean ε, and the sunlight is AM1.5G. The sphere is far smaller than the wavelength, and a value for a range is a mean over photon energy.", "The lowest plasmon is taken as the first energy at which ε₁ rises through zero with an ε₂ under 2, or under 5 if that zero is sharp. The strongest peak of energy loss can lie far higher. Over 8 eV ε₁ often grazes zero, so the plasmon can be many eV wide, and another zero could have counted. Its energy hasn't been tested against measurement."], "values": {"unscreened_plasma_energy_of_free_electrons_eV": 1.84, "least_unscreened_plasma_energy_over_polarisations_eV": 1.78, "polarisation_of_plasmon_and_onset": "none, as they are those of the mean ε", "lowest_plasmon_eV": 9.29, "interband_onset_eV": null, "reflectance_percent": {"450 nm": 49, "550 nm": 52, "633 nm": 52, "650 nm": 52}, "permittivity_at_633_nm": {"ε1": -1.9, "ε2": 14}, "interband_ε2": {"0.5 eV": 48, "0.75 eV": 31, "1 eV": 21, "1.25 eV": 21, "1.5 eV": 20, "2 eV": 14, "3 eV": 5.6, "5 eV": 3.8}, "plasmonic_quality_−ε1/ε2_at_633_nm": 0.13, "colour_CIELAB": {"L*": 78, "a*": -2, "b*": 4, "C*": 4}, "sunlight_absorbed_by_an_opaque_piece_percent": 47, "daylight_through_a_10_nm_film_percent": 35, "width_of_hyperbolic_range_eV": 0.0, "absorption_of_a_small_sphere_in_water_um2_per_um3": {"400 to 700 nm": 31, "700 to 1350 nm": 7.1}, "mean_interband_ε2_from_800_to_2500_nm": 26}, "structure": {"cell": {"a": 8.291, "c": 15.376}, "sites": [["Sr", "4c", 0, 0, 0], ["Sr", "16l", 0.1709, 0.6709, 0.1336], ["Pt", "8h", 0.3789, 0.8789, 0], ["In", "4a", 0, 0, 0.25]], "relaxed_in": "r²SCAN", "starting_structure": "a guess, made by putting other elements into another crystal's structure, and relaxing or resizing it with learned potentials"}, "ground_state": {"method": "r²SCAN", "program": "dft", "energy_above_hull_meV_per_atom": 0, "magnetic_order": "none"}, "notes_on_the_results": {"notes": ["The free electrons' plasma energy is 1.84 eV (1.9 across c and 1.8 along c). The mean ε₁ first rises through zero at 0.94 eV, but with an ε₂ of 22 that is too damped to count as a plasmon. The lowest zero that is sharp, or has little loss, is the plasmon at 9.29 eV.", "The mean ε₂ of the transitions between bands is already over 1 at 0.3 eV, the lowest energy that is looked at, so no onset is given. A clear window, in which it stays under 1 just above the plasmon, is looked for only where the plasmon lies under 5 eV.", "At 633 nm, depending on the polarisation, it reflects 51% across c and 55% along c, a contrast of 3 points by the unrounded values.", "Between 0.5 and 5 eV, a small sphere of it in water absorbs with its most prominent peak at 3.20 eV, where its cross-section for each volume is 59 μm² per μm³ and ε is −2.2 + 5.0i for the polarisation that absorbs most. By 5 eV that cross-section has risen further, to 105. The sphere's plasmon needs ε₁ near −3.5 and a small ε₂.", "From 3.22 eV to 4.11 eV, ε₁ is negative for one polarisation and positive for another, and that is the widest of several such stretches. But to count as hyperbolic it has to be larger in size than ε₂ in both, and no such range is 0.05 eV wide. Within that stretch it comes nearest at 3.80 eV, where ε is −1.8 + 4.8i across c and 1.7 + 5.2i along c."]}, "run_times": {"this_property": ["r²SCAN single point with independent-particle optics (16 atoms, 147 k-points, 311 bands, k·p interpolation between the k-points): 4.2 min on 4 vCPUs (AMD EPYC)."]}}